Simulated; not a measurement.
{"formula": "BaCuF5", "space_group": "Imma", "property": "magnetic ground state among collinear orders", "method": {"name": "r²SCAN", "program": "dft", "known_error": "On insulators without a U in our tests, it told rightly whether a magnet has a net moment or is an antiferromagnet in 124 of 135, missed measured ordered moments by 0.4 μB on average, and gave an order to 9 of 22 that really have none. Its competing phases and elements may have used any of our builds. Put on one zero, their energies agreed within 0.13 meV per atom in nine of ten, but about one magnetic run in fifty ended in another state."}, "notes": ["The moments are spins alone, and a site's is that within a sphere whose radius is about 0.4 of its atom's shortest bond.", "A label such as F2 counts that element's sites, in the structure's order."], "caution": "Some of these results are doubtful; see the notes after them.", "values": {"magnetic_order": "antiferromagnetic", "kind_of_order_is_decided_in_this_method": true, "net_moment_μB_per_formula_unit": 0.0, "site_moments_μB": {"Cu": [1.19, -1.19], "F2": [0.12, -0.12], "F3": [0.12, -0.12]}, "list_of_orders": [{"order": "the ground state's order (spins opposed in all of the Cu–Cu pairs at 3.74 Å, all at 5.34 Å and none at 7.46 Å)", "energy_meV_per_magnetic_atom": -77}, {"order": "spins opposed in all of the Cu–Cu pairs at 3.74 Å, half at 5.34 Å and all at 7.46 Å", "energy_meV_per_magnetic_atom": -76}, {"order": "spins opposed in all of the Cu–Cu pairs at 3.74 Å, none at 5.34 Å and none at 7.46 Å", "energy_meV_per_magnetic_atom": -75}, {"order": "spins opposed in half of the Cu–Cu pairs at 3.74 Å, half at 5.34 Å and all at 7.46 Å", "energy_meV_per_magnetic_atom": -41}, {"order": "parallel spins", "energy_meV_per_magnetic_atom": 0}]}, "structure": {"cell": {"a": 7.636, "b": 7.498, "c": 7.449}, "sites": [["Ba", "4e", 0, 0.25, 0.4646], ["Cu", "4a", 0, 0, 0], ["F", "4e", 0, 0.25, 0.0639], ["F", "8f", 0.245, 0, 0], ["F", "8h", 0, 0.0433, 0.7535]], "relaxed_in": "r²SCAN", "starting_structure": "a calculated one from the Alexandria database"}, "ground_state": {"method": "r²SCAN", "program": "dft", "energy_above_hull_meV_per_atom": 48}, "notes_on_the_results": {"notes": ["By their coarse meshes of k-points, the list's energies can be several meV off.", "Another structure of this formula, one built by analogy with a form of CuMgF₅, in space group P-1, lies 24 meV per atom below the crystal.", "Spins are opposed in all of the Cu–Cu pairs at 3.75 Å and in all at 5.33 Å. The spins form alternating (110) layers, 2.7 Å apart. The pairs that F bridges at over 140° are Cu–F–Cu at 3.75 Å (152°), all opposed.", "This is the lowest state found from nine collinear starts. The list's distances and energies, per Cu, are from rougher runs with fewer k-points, on the structure relaxed from parallel spins. With the two compared states relaxed and with the full k-points, this state lies 89 meV per Cu below parallel spins. The list leaves out further states, from −41 up.", "Without a U, the gap in r²SCAN of a compound with moments on an open d shell can be several times too narrow."]}}